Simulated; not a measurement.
{"formula": "Ba5Te4S", "space_group": "Immm", "property": "Bader charges", "method": {"name": "r²SCAN+rVV10, with Bader's analysis of the density", "program": "our DFT code", "known_error": "In our tests on over 100 crystals, our DFT code's and VASP's mean charges of an element differed by 0.01 e in the median, and by about 0.3 e at most, in perchlorates, where our DFT code's match a calculation with all the electrons."}, "notes": ["A Bader charge is not an oxidation state: in a salt it's usually smaller, and in an alloy it also counts how the atoms share the space.", "Our own script averages the atoms' charges, and gives any maximum of the density on a bond between two like atoms of a non-metal or metalloid to those atoms.", "The values leave out spin–orbit coupling.", "The remaining notes are on the crystal's structure and ground state.", "The gap in r²SCAN+rVV10 is typically 20 to 30% too narrow, by our tests.", "With spin–orbit coupling a gap in r²SCAN+rVV10 is usually too narrow, so it needn't be nearer the real one than the gap without."], "structure": {"cell": {"a": 4.85, "b": 6.921, "c": 24.427}, "sites": [["Ba", "2a", 0, 0, 0], ["Ba", "4i", 0, 0, 0.2022], ["Ba", "4i", 0, 0, 0.4101], ["Te", "4j", 0.5, 0, 0.0996], ["Te", "4j", 0.5, 0, 0.3049], ["S", "2d", 0.5, 0, 0.5]], "relaxed_in": "r²SCAN+rVV10", "starting_structure": "a calculated one from the Alexandria database"}, "values": {"mean_charges_e": {"Ba": 1.42, "Te": -1.4, "S": -1.49}, "mean_basin_volumes_Å3": {"Ba": 29.5, "Te": 55.0, "S": 42.6}}, "ground_state": {"method": "r²SCAN+rVV10", "program": "our DFT code", "energy_above_hull_meV_per_atom": 30, "magnetic_order": "none"}, "run_times": {"this_property": ["Our DFT code, r²SCAN+rVV10 single point with Bader charges (10 atoms, 96 k-points): 35 s on 4 vCPUs (AMD EPYC)."]}}